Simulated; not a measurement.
{"formula": "Ti5NbPt6", "space_group": "Cmmm", "property": "a calculation that gave no result", "of": {"calculation": "magnetocrystalline anisotropy", "settings": {"functional": "r2SCAN", "self-consistent": false}}, "method": {"name": "magnetocrystalline anisotropy, for the crystal as relaxed in r²SCAN", "program": "dft"}, "notes": ["The remaining notes are on the crystal's structure and ground state.", "r²SCAN can give a metal moments that are too large, or that the real one lacks, and can choose the wrong order."], "caution": "The crystal's structure or ground state is in some doubt; see the notes after the results.", "structure": {"cell": {"a": 3.969, "b": 11.909, "c": 7.854}, "sites": [["Ti", "2a", 0, 0, 0], ["Ti", "4i", 0, 0.3336, 0], ["Ti", "4j", 0, 0.3352, 0.5], ["Nb", "2d", 0, 0, 0.5], ["Pt", "4l", 0, 0.5, 0.2446], ["Pt", "8n", 0, 0.1674, 0.2478]], "relaxed_in": "r²SCAN", "starting_structure": "a calculated one from the Alexandria database"}, "ground_state": {"method": "r²SCAN", "program": "dft", "energy_above_hull_meV_per_atom": 29, "magnetic_order": "ferromagnetic", "kind_of_order_is_decided_in_this_method": false}, "notes_on_the_results": {"notes": ["The anisotropy is not settled, since the spins' response to spin–orbit coupling could not be solved.", "The remaining notes are on the crystal's structure and ground state.", "The magnetic order is undecided, since the lowest states are too close to rank with confidence."]}, "run_times": {"this_calculation": ["r²SCAN single point with force-theorem magnetic anisotropy, stopped by an error (12 atoms, 300 k-points, spin-polarised): 92 s on 16 vCPUs (Intel Xeon)."]}}